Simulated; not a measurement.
{"formula": "Sr4Ta2O9", "space_group": "P2_1/c", "property": "relaxed structure and formation energy", "method": {"name": "r²SCAN", "program": "dft", "known_error": "On oxides and halides in our tests, it missed measured formation enthalpies by 0.07 eV per atom and volumes by 1% on average. Its competing phases and elements may have used any of our builds. Put on one zero, their energies agreed within 0.13 meV per atom in nine of ten, but about one magnetic run in fifty ended in another state."}, "notes": ["A learned potential took the relaxation's first steps, and DFT finished it. No distortion of lower symmetry was looked for, except any that an order of spins or orbitals brings, so the crystal may be unstable against one.", "The values with spin–orbit coupling rest on a further run, with no atom moved. All the others leave it out.", "The hull is built from a list of measured and predicted phases of these elements, in the same method. Most of those were relaxed by a learned potential and then loosely by DFT, which in a few left the potential's cell as it was.", "In our tests the cohesive energies of 22 transition metals missed by 0.4 eV per atom on average, and a compound carries its elements' errors in proportion.", "A label such as Sr1 counts that element's sites, in the structure's order.", "The formation energy is relative to fcc Sr (ferromagnetic in r²SCAN, unlike the real metal; the moments lower that metal by about 8 meV per Sr atom), bcc Ta and O₂ molecules.", "In a wide-gap oxide of Ti, V, Nb, Ta, Mo or W, the gap in r²SCAN is typically 0 to 15% below the measured edge of absorption, by our tests."], "structure": {"cell": {"a": 10.125, "b": 5.775, "c": 17.774, "beta": 124.05}, "sites": [["Sr", "2a", 0, 0, 0], ["Sr", "2d", 0.5, 0, 0.5], ["Sr", "4e", 0.0483, 0.0167, 0.3962], ["Sr", "4e", 0.2746, 0.0016, 0.2657], ["Sr", "4e", 0.3896, 0.0132, 0.0789], ["Ta", "4e", 0.1711, 0.5072, 0.3337], ["Ta", "4e", 0.3352, 0.5102, 0.1671], ["O", "4e", 0.0349, 0.7127, 0.7512], ["O", "4e", 0.1132, 0.5963, 0.4155], ["O", "4e", 0.1781, 0.1693, 0.5642], ["O", "4e", 0.2034, 0.7167, 0.6276], ["O", "4e", 0.2342, 0.0666, 0.7402], ["O", "4e", 0.2653, 0.2257, 0.3993], ["O", "4e", 0.3634, 0.6817, 0.3962], ["O", "4e", 0.4382, 0.5988, 0.1082], ["O", "4e", 0.4818, 0.2253, 0.2241]], "relaxed_in": "r²SCAN", "before_relaxation": {"source": "a calculated one from the Alexandria database", "space_group": "P2_1/c", "cell": {"a": 10.226, "b": 5.822, "c": 17.957, "beta": 124.01}, "sites": [["Sr", "2a", 0, 0, 0], ["Sr", "2d", 0.5, 0, 0.5], ["Sr", "4e", 0.048, 0.0166, 0.3945], ["Sr", "4e", 0.2757, 0.0009, 0.266], ["Sr", "4e", 0.3912, 0.0124, 0.0811], ["Ta", "4e", 0.1717, 0.5075, 0.3342], ["Ta", "4e", 0.3343, 0.5095, 0.1666], ["O", "4e", 0.0356, 0.7125, 0.7514], ["O", "4e", 0.115, 0.5975, 0.4163], ["O", "4e", 0.1791, 0.1701, 0.5636], ["O", "4e", 0.2032, 0.7163, 0.6276], ["O", "4e", 0.2338, 0.0679, 0.7396], ["O", "4e", 0.265, 0.2247, 0.3988], ["O", "4e", 0.3641, 0.6814, 0.3957], ["O", "4e", 0.4385, 0.5992, 0.1083], ["O", "4e", 0.4818, 0.2266, 0.2245]]}}, "values": {"formation_energy_eV_per_atom": -3.276, "energy_above_hull_meV_per_atom": 0, "cohesive_energy_eV_per_atom": 6.52, "band_gap_eV": 4.24, "gap_is_direct": true, "least_direct_gap_eV": 4.24, "density_g_per_cm3": 6.61, "volume_Å3_per_atom": 14.35, "magnetic_order": "none", "formation_energy_with_spin_orbit_eV_per_atom": -3.274, "band_gap_with_spin_orbit_eV": 4.19, "least_direct_gap_with_spin_orbit_eV": 4.19, "dimensions_of_bonding": 3, "is_polar": false, "nearest_neighbours_Å": {"Ta–O": 1.9, "Sr–O": 2.39}, "neighbours": {"Sr1 and Sr2": "6 O at 2.39 to 2.43 Å [SrO₆ octahedron, angles 82 to 98°]", "Sr3 and Sr4": "8 O at 2.48 to 2.95 Å [more O from 3.31 Å]", "Sr5": "11 O at 2.44 to 3.42 Å [1 more O at 3.69 Å]", "Ta1 and Ta2": "6 O at 1.90 to 2.17 Å [TaO₆ octahedron, uneven bonds, angles 83 to 96°]", "O1": "2 Ta at 2.10 and 2.17 Å (159° apart) and 3 Sr (1 at 2.61, 1 at 2.75 and 1 at 2.83 Å)", "O2 and O8": "1 Ta at 1.91 to 1.92 Å and 3 Sr at 2.40 to 2.75 Å", "O3": "1 Ta at 1.92 Å and 4 Sr at 2.43 to 2.95 Å", "O4": "1 Ta at 1.93 Å and 4 Sr (2 at 2.39 to 2.48 and 2 at 2.80 to 2.81 Å)", "O5": "2 Ta at 2.10 and 2.13 Å (154° apart) and 2 Sr at 2.53 and 2.55 Å", "O6 and O7": "1 Ta at 1.90 to 1.92 Å and 4 Sr (3 at 2.41 to 2.75 and 1 at 3.09 to 3.30 Å)", "O9": "2 Ta at 2.06 and 2.17 Å (156° apart) and 3 Sr (1 at 2.52, 1 at 2.86 and 1 at 2.89 Å)"}, "shortest_distances_of_other_pairs_Å": {"Sr–Sr": 3.37, "Sr–Ta": 3.38}, "lowest_mixture_of_other_formulas": [{"formula": "Sr6Ta2O11", "space_group": "P1", "share_of_atoms": 0.543, "formation_energy_eV_per_atom": -3.219, "structure_is_by_analogy": true}, {"formula": "Sr5Ta4O15", "space_group": "P-3c1", "share_of_atoms": 0.457, "formation_energy_eV_per_atom": -3.329, "structure_is_from": "the Materials Project"}], "energy_above_that_mixture_meV_per_atom": -7}, "measured": ["Measured on Sr4Ta2O9 (cubic): band gap 4.81 eV (powder)."], "notes_on_the_results": {"notes": ["Through its 6 to 11 O, each Sr shares faces with 0 to 5 Sr and 0 to 4 Ta, edges with 2 to 6 Sr and 0 to 4 Ta, and corners with 2 to 10 Sr and 0 to 6 Ta. Through its 6 O, Ta1 shares faces with 2 Sr, edges with 5 Sr, and corners with 4 Sr and 3 Ta (Ta–O–Ta 154 to 159°). Through its 6 O, Ta2 shares faces with 5 Sr, edges with 2 Sr, and corners with 4 Sr and 3 Ta (Ta–O–Ta 154 to 156°).", "Another structure of this formula, one from the Materials Project in space group P6_3/m, lies 7 meV per atom above the crystal.", "The relaxed crystal is itself among the listed phases, one from Alexandria.", "No moments survive from a start with parallel spins.", "The band gap is direct, at Γ."]}, "run_times": {"relaxation_and_ground_state": ["The learned potential PET-MAD, first guess at the structure, which DFT may not use (60 atoms): 20 s on 4 vCPUs (AMD EPYC).", "r²SCAN single point, 2 runs (60 atoms): 19 s (12 k-points, spin-polarised) and 26 s (48 k-points) on 16 vCPUs (AMD EPYC).", "r²SCAN single point (60 atoms, 8 k-points): 33 s on 4 vCPUs (AMD EPYC).", "r²SCAN relaxation (60 atoms, 12 k-points, 6 steps): 21 s on 16 vCPUs (AMD EPYC).", "r²SCAN single point with band energies, 2 runs (60 atoms, 12 k-points): 30 s (bands at 36 k-points) and 42 s (bands at 45 k-points) on 16 vCPUs (AMD EPYC).", "r²SCAN+SOC single point with band energies (60 atoms, 8 k-points, bands at 12 k-points): 75 s on 16 vCPUs (AMD EPYC).", "Together these used 60 vCPU-minutes."]}}